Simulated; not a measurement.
{"formula": "HgUCl4", "space_group": "C2/c", "property": "effective masses", "method": {"name": "r²SCAN+rVV10 without spin–orbit coupling or phonons, as the bare bands' conductivity masses, averaged over each edge's carriers at 300 K", "program": "The DFT code and BoltzTraP2 26.3.1"}, "notes": ["A carrier's mass is the harmonic mean over directions.", "The distance to the next band is the least at one k-point, among the states within 0.1 eV of the edge.", "A density-of-states mass is that of one band with both spins which would hold as many carriers.", "The moments are held in their order, which a real crystal may have lost at 300 K. Another order, even of nearly the same energy, can halve or double a heavy mass.", "Values are capped at 50 mₑ. A heavier mass is only rough, and the interpolation's noise can make it far too light.", "In reality an actinide's 5f bands are much changed by spin–orbit coupling and by correlation, which are left out, so the figures for any edge that is made of them are only a rough guide.", "The remaining notes are on the crystal's structure and ground state.", "A partly filled 5f shell has several states in r²SCAN, and a calculation can end in one that is up to 0.1 eV per atom above the lowest, with another gap and another ranking of the magnetic orders. In our tests against measurement, r²SCAN bound uranium's fluorides and chlorides too strongly, by 0.06 to 0.24 eV per atom, and most at its highest valences.", "The ground state's moments on uranium are the spins alone, without the orbital moments that spin–orbit coupling brings. The real moments on uranium, and their order, may be quite different, or they may vanish.", "r²SCAN puts the filled 5f levels of uranium too high and the empty ones too low, so the real gap may be much wider than r²SCAN's, as it was by 1.5 to 2 eV in our tests of three dioxides.", "With spin–orbit coupling a gap in r²SCAN+rVV10 is usually too narrow, so it needn't be nearer the real one than the gap without.", "r²SCAN+rVV10 can choose the wrong magnetic order, or give one to a crystal that really has none."], "caution": "Some of these results are doubtful; see the notes after them.", "values": {"electron_mass_mₑ": 40, "electron_masses_by_direction_mₑ": {"at 4° from the normal to the bc plane": 29, "at 4° from c": 40, "along b": "over 50"}, "electron_density_of_states_mass_mₑ": 14, "effective_density_of_conduction_states_at_300_K_per_cm3": 1.3e+21, "conduction_bottom_at": "Γ", "distance_to_the_next_conduction_band_of_its_spin_eV": 0.0, "distance_to_the_conduction_bottom_of_the_other_spin_eV": 0.73, "hole_mass_mₑ": 1.4, "hole_masses_by_direction_mₑ": {"along c": 0.49, "normal to the bc plane": 17, "along b": 27}, "hole_density_of_states_mass_mₑ": 4.7, "effective_density_of_valence_states_at_300_K_per_cm3": 2.5e+20, "valence_top_at": "Γ", "distance_to_the_next_valence_band_of_its_spin_eV": 0.15, "distance_to_the_valence_top_of_the_other_spin_eV": 0.0}, "structure": {"cell": {"a": 18.587, "b": 6.192, "c": 7.559, "beta": 113.91}, "sites": [["Hg", "4e", 0, 0.0289, 0.25], ["U", "4c", 0.25, 0.25, 0], ["Cl", "8f", 0.132, 0.4926, 0.8846], ["Cl", "8f", 0.1807, 0.0004, 0.1806]], "relaxed_in": "r²SCAN+rVV10", "starting_structure": "a calculated one from the Alexandria database"}, "ground_state": {"method": "r²SCAN+rVV10", "program": "dft", "energy_above_hull_meV_per_atom": 141, "magnetic_order": "ferromagnetic", "kind_of_order_is_decided_in_this_method": false}, "notes_on_the_results": {"notes": ["Electrons, whose edge lies at Γ: 29.1 mₑ at 4° from the normal to the bc plane, 40.5 at 4° from c and 61 along b, with a harmonic mean of 39.8. Their density-of-states mass, that of one band with both spins which would hold as many carriers as all their valleys do, is 14.1 mₑ. At the edge's own wavevector, the next band of its spin lies 0.02 eV higher. Among the states within 0.1 eV of the edge, that vertical distance falls to zero. The other spin's edge lies about 0.73 eV higher.", "The gap of these bands, 0.85 eV, is well under HSE06's, 1.57, so their edges may be other states than the real ones, or have other shapes.", "The remaining notes are on the crystal's structure and ground state.", "The crystal's structure is within 0.1 Å of space group Imma.", "The crystal's strongest bonds, judged by their lengths, formed layers before its relaxation, and now form a three-dimensional network.", "The magnetic order is undecided, since the lowest states are too close to rank with confidence."], "on_the_method": {"known_error": "We have no test on magnets or on bands as narrow as its electrons', whose masses depend strongly on the functional, and whose real carriers often hop as small polarons."}}, "run_times": {"this_property": ["r²SCAN+rVV10 single point with band energies, 6 runs (12 atoms, 100 k-points, spin-polarised): from 2.2 min (bands at 256 k-points) to 4.3 min (bands at 43 k-points) on 16 vCPUs, summing to 16 min.", "BoltzTraP2, band interpolation and Boltzmann transport (12 atoms, 12 bands, 535 irreducible k-points): 12 s on 4 vCPUs (AMD EPYC).", "Together these used 4.2 vCPU-hours."]}}